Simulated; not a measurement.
{"material": "TaSi₂ on c-BN(110)", "family": "contacts to nitride semiconductors", "design": {"semiconductor": "c-BN", "face": "(110)", "contact": "TaSi2"}, "name": "TaSi₂ on c-BN(110)", "semiconductor": "c-BN", "semiconductor_face": "(110)", "contact": "TaSi2", "contact_structure": "CrSi₂ type", "contact_space_group": "P6_222", "spin": "none, so any magnetic order is left out", "terminating_element": null, "segregated_element": null, "method": "Periodic cells of alternating semiconductor and contact, each with two interfaces and its own orientation of the contact, which takes the strain. The learned potential PET-MAD chose each cell's endings and arrangement. Our DFT code then relaxed all but the semiconductor's middle in r²SCAN (PAW, 480 eV). A barrier joins r²SCAN's Fermi level to the bulk's HSE06 band edges through the electrostatic potential in that middle, with spin–orbit coupling in the valence edge. It and the interface energy are means of the cell's two interfaces. The interface energy is against the bulk semiconductor and the strained contact, whose strain energy is the learned potential's, at the chemical potentials given, which are in the middle of any range that is left free, and against the pure element for any added atoms. That with no reservoir has each cell at the potentials that favour it least, of those that the two crystals allow. A relaxation has settled once its forces are under 0.12 eV/Å and the next step promises under 0.03 eV, or once they are under 0.35 eV/Å and two steps have gained under 0.03 eV.", "check_against_measurements": {"summary": "This method failed its comparison with measurements on such contacts. Against published electron barriers of 13 contacts on GaN and AlN, it was 1.16 eV off (root mean square), though studies of n-type and p-type layers differ by more than that among themselves. Within one study, the difference between two contacts was 1.00 eV off, which is worse than the 0.42 eV of predicting none. AlGaN₂, BN, most compounds and interface energies are unchecked. That comparison came before the search was made to favour stoichiometric faces, and a rerun of most of its cases was still worse than predicting none. The calculated gaps of GaN and AlN are 3.15 and 5.61 eV, against a measured 3.43 (Liu et al., MRS Proceedings) and 6.02 (Physical Review B 82, 075208, 2010). So these values are this method's, and aren't known to be a real contact's.", "properties": {}}, "notes": ["with one cell, the barrier is that of the arrangement found, and another search could give a different one", "every interface is clean and at 0 K; the search lets the outer 3 to 4 Å of each crystal mix, which for a reactive metal can take up most or all of the contact, as that may be only 11 Å thick", "the search is short and can miss the lowest arrangement, and the barriers have no image lowering or band bending", "the k-mesh is shifted to leave out the zone's centre, so states at a band's very edge aren't sampled; a negative barrier means that the Fermi level lies in the band, and its size is rough", "VASP supplied the band edges' small steps from the k-mesh to the true extrema, and the spin–orbit shift", "in choosing the cells, any more or less N than a stoichiometric face has was priced at whichever end of the semiconductor's range of chemical potentials favours it least"], "electron_barrier_eV": 2.61, "hole_barrier_eV": 3.17, "hse06_band_gap_eV": 5.78, "interface_energy_J_per_m2": 3.94, "interface_energy_with_no_reservoir_J_per_m2": 4.16, "values_are": "means over the cells", "cells_without_a_result": 0, "barrier_standard_error_eV": 0.33, "barrier_standard_error_is": "from the difference between a cell's two interfaces", "chemical_potentials_against_the_elements_eV": {"B": -1.32, "N": -1.32, "Ta": -0.69, "Si": -0.35}, "cells": [{"contact_face": "(10-11)", "contact_strains_percent": [6.9, -6.8], "area_angstrom2": 36.9, "formula": "B60N60Si21Ta12", "electron_barrier_eV": 2.61, "hole_barrier_eV": 3.17, "interface_energy_J_per_m2": 3.94, "rough_electron_barriers_at_the_semiconductors_upper_and_lower_faces_from_the_field_in_its_middle_eV": [2.94, 2.28], "k_mesh": [6, 4, 1], "largest_force_eV_per_angstrom": 0.302, "relaxation_settled": true, "thickest_mixed_layer_angstrom": 0.0, "contact_atoms": 33, "contact_atoms_over_3.6_angstrom_from_the_semiconductors": 21, "structure_from_the_learned_potential": {"lattice_angstrom": [[-5.11, 0.0, 0.0], [-2.555, -7.227, 0.0], [-2.579, -2.102, 33.144]], "species": ["Si", "Si", "Si", "Ta", "Si", "Ta", "Si", "Ta", "Si", "B", "N", "N", "N", "N", "B", "B", "B", "N", "N", "B", "B", "N", "B", "B", "N", "N", "N", "N", "B", "N", "B", "B", "B", "B", "N", "B", "B", "N", "N", "B", "N", "N", "B", "N", "B", "B", "N", "B", "N", "N", "N", "N", "N", "B", "B", "B", "B", "N", "N", "N", "N", "B", "B", "B", "B", "N", "N", "N", "N", "B", "B", "B", "B", "N", "N", "N", "N", "B", "B", "B", "B", "N", "N", "N", "N", "B", "B", "B", "B", "N", "N", "N", "N", "B", "B", "B", "B", "B", "N", "B", "B", "B", "N", "N", "N", "B", "N", "N", "B", "B", "N", "N", "B", "N", "B", "B", "B", "B", "N", "N", "N", "B", "B", "N", "B", "N", "N", "N", "B", "Si", "Ta", "Ta", "Si", "Ta", "Si", "Si", "Si", "Si", "Si", "Ta", "Ta", "Ta", "Si", "Si", "Si", "Si", "Si", "Si", "Ta", "Ta", "Ta", "Si", "Si"], "cartesian_positions_angstrom": [[-3.814, -2.684, -13.852], [-3.821, -0.26, -13.844], [-2.55, -4.761, -13.187], [-3.964, -6.778, -12.698], [-1.35, -2.011, -12.552], [-5.076, -4.061, -12.097], [-6.445, -6.13, -11.565], [-3.884, -1.342, -11.517], [-2.656, -3.536, -11.115], [-6.391, -5.388, -9.611], [-5.106, -4.542, -9.609], [-2.586, -4.519, -9.551], [-5.088, -1.035, -9.554], [-2.579, -0.982, -9.53], [-3.866, -5.264, -9.387], [-1.281, -1.679, -9.37], [-3.819, -1.802, -9.329], [-3.838, -6.353, -8.361], [-6.4, -6.344, -8.346], [-7.655, -7.237, -8.33], [-5.134, -7.225, -8.323], [-1.286, -2.75, -8.311], [-5.116, -3.643, -8.3], [-2.557, -3.634, -8.244], [-3.832, -2.779, -8.236], [-2.559, -0.902, -7.025], [-5.12, -0.91, -7.025], [-5.116, -4.54, -7.027], [-6.388, -5.442, -7.013], [-2.554, -4.542, -7.009], [-3.836, -5.427, -6.993], [-1.286, -1.802, -6.984], [-3.836, -1.816, -6.973], [-5.116, -7.229, -5.735], [-3.834, -6.335, -5.746], [-5.111, -3.622, -5.736], [-7.667, -7.232, -5.736], [-6.394, -6.337, -5.746], [-1.281, -2.723, -5.747], [-2.556, -3.624, -5.726], [-3.833, -2.72, -5.728], [-2.555, -0.907, -4.47], [-6.39, -5.426, -4.462], [-5.116, -4.526, -4.472], [-3.834, -5.421, -4.46], [-1.279, -1.806, -4.463], [-2.556, -4.525, -4.468], [-3.83, -1.808, -4.456], [-5.111, -0.91, -4.472], [-6.387, -6.323, -3.194], [-3.832, -6.323, -3.194], [-3.832, -2.71, -3.194], [-1.278, -2.71, -3.194], [-5.11, -3.613, -3.194], [-2.555, -3.613, -3.194], [-2.555, 0.0, -3.194], [0.0, 0.0, -3.194], [-5.11, -4.517, -1.916], [-2.555, -4.517, -1.916], [-2.555, -0.903, -1.916], [-5.11, -0.903, -1.916], [-3.832, -1.807, -1.916], [-1.278, -1.807, -1.916], [-3.832, -5.42, -1.916], [-6.387, -5.42, -1.916], [-3.832, -2.71, -0.639], [-1.278, -2.71, -0.639], [-3.832, -6.323, -0.639], [-6.387, -6.323, -0.639], [-2.555, 0.0, -0.639], [0.0, 0.0, -0.639], [-2.555, -3.613, -0.639], [-5.11, -3.613, -0.639], [-2.555, -0.903, 0.639], [-5.11, -0.903, 0.639], [-2.555, -4.517, 0.639], [-5.11, -4.517, 0.639], [-3.832, -5.42, 0.639], [-6.387, -5.42, 0.639], [-1.278, -1.807, 0.639], [-3.832, -1.807, 0.639], [-3.832, -6.323, 1.916], [-6.387, -6.323, 1.916], [-1.278, -2.71, 1.916], [-3.832, -2.71, 1.916], [-2.555, -3.613, 1.916], [-5.11, -3.613, 1.916], [0.0, 0.0, 1.916], [-2.555, 0.0, 1.916], [-2.555, -4.517, 3.194], [-5.11, -4.517, 3.194], [-5.11, -0.903, 3.194], [-2.555, -0.903, 3.194], [-1.278, -1.807, 3.194], [-3.832, -1.807, 3.194], [-6.387, -5.42, 3.194], [-3.832, -5.42, 3.194], [-5.114, -3.618, 4.465], [-3.834, -2.719, 4.465], [-2.56, -7.23, 4.461], [-5.113, -7.226, 4.459], [-2.554, -3.619, 4.468], [-3.836, -6.324, 4.477], [-6.395, -6.331, 4.477], [-1.28, -2.714, 4.483], [-3.835, -1.807, 5.711], [-5.121, -4.528, 5.746], [-5.113, -0.901, 5.733], [-1.278, -1.795, 5.734], [-3.84, -5.42, 5.734], [-2.558, -0.905, 5.74], [-2.559, -4.524, 5.762], [-6.393, -5.425, 5.749], [-3.846, -2.762, 6.982], [-5.126, -3.629, 7.004], [-7.659, -7.208, 7.005], [-5.133, -7.229, 7.019], [-2.552, -3.616, 7.04], [-6.379, -6.326, 7.049], [-3.85, -6.344, 7.05], [-1.286, -2.725, 7.062], [-3.882, -1.81, 8.137], [-3.809, -5.318, 8.158], [-5.114, -0.914, 8.202], [-1.3, -1.676, 8.194], [-2.62, -0.964, 8.256], [-2.55, -4.566, 8.3], [-5.069, -4.505, 8.324], [-6.386, -5.411, 8.366], [-4.556, -3.259, 9.739], [-3.928, -0.465, 10.008], [-2.535, -4.962, 10.499], [-3.972, -6.955, 10.925], [-1.386, -2.251, 11.182], [-5.176, -4.419, 11.677], [-3.845, -1.63, 12.244], [-6.442, -6.401, 12.292], [-2.578, -3.653, 12.875], [-1.471, -0.941, 13.382], [-3.887, -5.7, 13.452], [-5.161, -2.983, 14.016], [-3.908, -0.272, 14.613], [-6.567, -5.004, 14.671], [-2.564, -2.325, 15.186], [-3.851, -6.795, 15.793], [-3.857, -4.372, 15.822], [-5.122, -1.621, 16.395], [-6.564, -6.169, 16.921], [-1.35, -3.676, 16.968], [-2.6, -0.963, 17.559], [-3.903, -5.471, 18.189], [-4.022, -2.981, 18.212], [-5.125, -0.303, 18.69]]}, "structure_relaxed_in_r2scan": {"lattice_angstrom": [[-5.11, 0.0, 0.0], [-2.555, -7.227, 0.0], [-2.454, -2.026, 33.153]], "species": ["Si", "Si", "Si", "Ta", "Si", "Ta", "Si", "Ta", "Si", "B", "N", "N", "N", "N", "B", "B", "B", "N", "N", "B", "B", "N", "B", "B", "N", "N", "N", "N", "B", "N", "B", "B", "B", "B", "N", "B", "B", "N", "N", "B", "N", "N", "B", "N", "B", "B", "N", "B", "N", "N", "N", "N", "N", "B", "B", "B", "B", "N", "N", "N", "N", "B", "B", "B", "B", "N", "N", "N", "N", "B", "B", "B", "B", "N", "N", "N", "N", "B", "B", "B", "B", "N", "N", "N", "N", "B", "B", "B", "B", "N", "N", "N", "N", "B", "B", "B", "B", "B", "N", "B", "B", "B", "N", "N", "N", "B", "N", "N", "B", "B", "N", "N", "B", "N", "B", "B", "B", "B", "N", "N", "N", "B", "B", "N", "B", "N", "N", "N", "B", "Si", "Ta", "Ta", "Si", "Ta", "Si", "Si", "Si", "Si", "Si", "Ta", "Ta", "Ta", "Si", "Si", "Si", "Si", "Si", "Si", "Ta", "Ta", "Ta", "Si", "Si"], "cartesian_positions_angstrom": [[-3.908, -2.616, -13.85], [-3.874, -0.196, -13.864], [-2.625, -4.66, -13.148], [-3.951, -6.713, -12.701], [-1.487, -1.965, -12.526], [-5.105, -4.006, -12.091], [-6.461, -6.058, -11.616], [-4.009, -1.254, -11.526], [-2.788, -3.425, -11.066], [-6.392, -5.36, -9.627], [-5.116, -4.512, -9.591], [-2.588, -4.484, -9.548], [-5.075, -1.02, -9.54], [-2.554, -0.954, -9.523], [-3.872, -5.247, -9.431], [-1.269, -1.662, -9.376], [-3.782, -1.83, -9.396], [-3.828, -6.32, -8.365], [-6.399, -6.313, -8.35], [-7.643, -7.217, -8.358], [-5.126, -7.2, -8.352], [-1.278, -2.726, -8.304], [-5.114, -3.618, -8.307], [-2.555, -3.612, -8.251], [-3.827, -2.753, -8.234], [-2.558, -0.889, -7.018], [-5.111, -0.892, -7.026], [-5.109, -4.527, -7.023], [-6.387, -5.426, -7.031], [-2.552, -4.525, -7.009], [-3.83, -5.418, -7.017], [-1.277, -1.781, -6.999], [-3.835, -1.799, -6.993], [-5.111, -7.228, -5.745], [-3.837, -6.323, -5.754], [-5.112, -3.616, -5.743], [-7.669, -7.224, -5.748], [-6.387, -6.331, -5.751], [-1.277, -2.707, -5.746], [-2.55, -3.616, -5.736], [-3.831, -2.715, -5.734], [-2.55, -0.903, -4.47], [-6.39, -5.425, -4.468], [-5.115, -4.521, -4.474], [-3.834, -5.42, -4.467], [-1.275, -1.802, -4.462], [-2.555, -4.519, -4.472], [-3.832, -1.802, -4.462], [-5.112, -0.9, -4.471], [-6.387, -6.323, -3.194], [-3.832, -6.323, -3.194], [-3.832, -2.71, -3.194], [-1.278, -2.71, -3.194], [-5.11, -3.613, -3.194], [-2.555, -3.613, -3.194], [-2.555, 0.0, -3.194], [0.0, 0.0, -3.194], [-5.11, -4.517, -1.916], [-2.555, -4.517, -1.916], [-2.555, -0.903, -1.916], [-5.11, -0.903, -1.916], [-3.832, -1.807, -1.916], [-1.278, -1.807, -1.916], [-3.832, -5.42, -1.916], [-6.387, -5.42, -1.916], [-3.832, -2.71, -0.639], [-1.278, -2.71, -0.639], [-3.832, -6.323, -0.639], [-6.387, -6.323, -0.639], [-2.555, 0.0, -0.639], [0.0, 0.0, -0.639], [-2.555, -3.613, -0.639], [-5.11, -3.613, -0.639], [-2.555, -0.903, 0.639], [-5.11, -0.903, 0.639], [-2.555, -4.517, 0.639], [-5.11, -4.517, 0.639], [-3.832, -5.42, 0.639], [-6.387, -5.42, 0.639], [-1.278, -1.807, 0.639], [-3.832, -1.807, 0.639], [-3.832, -6.323, 1.916], [-6.387, -6.323, 1.916], [-1.278, -2.71, 1.916], [-3.832, -2.71, 1.916], [-2.555, -3.613, 1.916], [-5.11, -3.613, 1.916], [0.0, 0.0, 1.916], [-2.555, 0.0, 1.916], [-2.555, -4.517, 3.194], [-5.11, -4.517, 3.194], [-5.11, -0.903, 3.194], [-2.555, -0.903, 3.194], [-1.278, -1.807, 3.194], [-3.832, -1.807, 3.194], [-6.387, -5.42, 3.194], [-3.832, -5.42, 3.194], [-5.117, -3.614, 4.468], [-3.831, -2.715, 4.465], [-2.556, -7.227, 4.475], [-5.115, -7.225, 4.475], [-2.551, -3.617, 4.472], [-3.836, -6.324, 4.469], [-6.39, -6.32, 4.473], [-1.281, -2.709, 4.473], [-3.835, -1.804, 5.724], [-5.113, -4.522, 5.742], [-5.11, -0.902, 5.738], [-1.278, -1.8, 5.756], [-3.837, -5.417, 5.73], [-2.557, -0.907, 5.746], [-2.556, -4.526, 5.753], [-6.386, -5.424, 5.76], [-3.836, -2.745, 6.973], [-5.12, -3.612, 7.007], [-7.655, -7.209, 7.03], [-5.131, -7.229, 7.048], [-2.546, -3.606, 7.042], [-6.375, -6.319, 7.053], [-3.843, -6.333, 7.039], [-1.283, -2.72, 7.059], [-3.865, -1.802, 8.155], [-3.823, -5.308, 8.138], [-5.105, -0.903, 8.21], [-1.281, -1.715, 8.306], [-2.6, -0.948, 8.268], [-2.552, -4.577, 8.297], [-5.065, -4.495, 8.311], [-6.379, -5.393, 8.348], [-4.575, -3.191, 9.676], [-3.878, -0.403, 9.987], [-2.446, -4.79, 10.482], [-3.968, -6.798, 10.92], [-1.296, -2.136, 11.171], [-5.078, -4.245, 11.712], [-3.754, -1.483, 12.246], [-6.324, -6.267, 12.234], [-2.503, -3.482, 12.907], [-1.396, -0.801, 13.38], [-3.821, -5.55, 13.461], [-5.078, -2.828, 14.043], [-3.858, -0.121, 14.612], [-6.522, -4.859, 14.671], [-2.494, -2.18, 15.171], [-3.79, -6.656, 15.796], [-3.77, -4.222, 15.822], [-5.055, -1.466, 16.428], [-6.526, -6.023, 16.922], [-1.29, -3.535, 16.978], [-2.534, -0.819, 17.56], [-3.852, -5.329, 18.202], [-3.986, -2.84, 18.209], [-5.061, -0.177, 18.681]]}}], "notes_on_the_results": {"notes": ["the search could add or remove atoms at the chemical potentials given, as if from a reservoir, and the interface energy includes what that gained; had the two crystals been their only source, with pure elements left over, the same cells would give 4.16 J/m², or less if those elements reacted in turn"]}, "run_times": ["structure search with the learned potential PET-MAD (153 atoms): 917 s on 16 vCPUs (AMD EPYC).", "r²SCAN relaxation in our DFT code (153 atoms): 157 s on 16 vCPUs (AMD EPYC).", "r²SCAN single point in our DFT code (153 atoms): 240 s on 16 vCPUs (AMD EPYC)."]}